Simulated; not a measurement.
{"formula": "Nb3Mo(PO4)6", "space_group": "R3", "property": "relaxed structure and formation energy", "method": {"name": "r²SCAN+U (U = 2.7 eV on Mo)", "program": "dft", "known_error": "On oxides and halides with a U in our tests, it missed measured formation enthalpies by 0.03 eV per atom and volumes by 1% on average. Its competing phases and elements may have used any of our builds. Put on one zero, their energies agreed within 0.13 meV per atom in nine of ten, but about one magnetic run in fifty ended in another state."}, "notes": ["A learned potential took the relaxation's first steps, and DFT finished it. No distortion of lower symmetry was looked for, except any that an order of spins or orbitals brings, so the crystal may be unstable against one.", "The hull is built from a list of measured and predicted phases of these elements, in the same method. Most of those were relaxed by a learned potential and then loosely by DFT, which in a few left the potential's cell as it was.", "The energies of the metals with a U, and of O₂, F₂ and Cl₂, each have a shift that is fitted to measured formation enthalpies.", "A label such as Nb1 counts that element's sites, in the structure's order.", "The formation energy is relative to bcc Nb, Mo's fitted energy, black P (measured enthalpies usually start from red P or else from white P, which lies higher) and O₂'s fitted energy.", "Our list of phases has no other structure of this formula, so none was compared.", "The gap in r²SCAN+U may be too narrow, but a U on Mo or W can also open a gap in a crystal that is really a metal.", "r²SCAN+U can choose the wrong magnetic order, or give one to a crystal that really has none."], "caution": "Some of these results are doubtful; see the notes after them.", "values": {"formation_energy_eV_per_atom": -2.657, "energy_above_hull_meV_per_atom": 0, "band_gap_eV": 1.73, "gap_is_direct": true, "least_direct_gap_eV": 1.73, "density_g_per_cm3": 3.22, "volume_Å3_per_atom": 14.33, "magnetic_order": "ferromagnetic", "kind_of_order_is_decided_in_this_method": false, "net_moment_μB_per_formula_unit": 3.0, "dimensions_of_bonding": 3, "is_polar": true, "nearest_neighbours_Å": {"P–O": 1.49, "Nb–O": 1.94, "Mo–O": 2.09}, "neighbours": {"Nb1, Nb2 and Nb3": "6 O at 1.94 to 2.00 Å [NbO₆ octahedron]", "Mo": "6 O (3 at 2.09 and 3 at 2.10 Å) [MoO₆ octahedron]", "P1 and P2": "4 O at 1.49 to 1.55 Å", "O1, O2, O4, O5, O6 and O7": "1 P at 1.54 to 1.55 Å and 1 Nb at 1.94 to 2.00 Å (P–O–Nb 151 to 161°)", "O3 and O8": "1 P at 1.49 Å and 1 Mo at 2.09 to 2.10 Å (P–O–Mo 144 to 146°)"}, "lowest_mixture_of_other_formulas": [{"formula": "NbO(PO4)", "space_group": "P2_1/c", "share_of_atoms": 0.618, "formation_energy_eV_per_atom": -2.8, "structure_is_from": "the Materials Project"}, {"formula": "MoP3O9", "space_group": "Cc", "share_of_atoms": 0.382, "formation_energy_eV_per_atom": -2.367, "structure_is_from": "the Materials Project"}], "energy_above_that_mixture_meV_per_atom": -23}, "structure": {"cell": {"a": 8.69, "c": 22.347}, "sites": [["Nb", "3a", 0, 0, 0], ["Nb", "3a", 0, 0, 0.216], ["Nb", "3a", 0, 0, 0.4984], ["Mo", "3a", 0, 0, 0.7151], ["P", "9b", 0.0502, 0.6627, 0.774], ["P", "9b", 0.0519, 0.3832, 0.2752], ["O", "9b", -0.0024, 0.1875, 0.263], ["O", "9b", 0.0209, 0.1945, 0.5516], ["O", "9b", 0.058, 0.8372, 0.7687], ["O", "9b", 0.0496, 0.8463, 0.053], ["O", "9b", 0.1607, 0.6852, 0.1151], ["O", "9b", 0.1497, 0.6608, 0.8305], ["O", "9b", 0.1755, 0.4571, 0.619], ["O", "9b", 0.1722, 0.4456, 0.3283]], "relaxed_in": "r²SCAN+U (U = 2.7 eV on Mo)", "before_relaxation": {"source": "a guess, made by putting other elements into another crystal's structure, and relaxing or resizing it with learned potentials", "space_group": "R3", "cell": {"a": 8.71, "c": 22.239}, "sites": [["Nb", "3a", 0, 0, 0], ["Nb", "3a", 0, 0, 0.216], ["Nb", "3a", 0, 0, 0.4994], ["Mo", "3a", 0, 0, 0.7153], ["P", "9b", 0.0507, 0.668, 0.7743], ["P", "9b", 0.053, 0.3853, 0.2754], ["O", "9b", 0.0242, 0.1986, 0.2647], ["O", "9b", 0.0304, 0.1978, 0.5527], ["O", "9b", 0.0356, 0.8319, 0.7667], ["O", "9b", 0.0359, 0.8361, 0.0528], ["O", "9b", 0.1631, 0.6966, 0.117], ["O", "9b", 0.1637, 0.692, 0.8302], ["O", "9b", 0.1648, 0.463, 0.6178], ["O", "9b", 0.1689, 0.461, 0.3304]]}}, "notes_on_the_results": {"notes": ["Through its 6 O, each Nb shares corners with 6 P. Through its 6 O, Mo shares corners with 6 P. Through its 4 O, each P shares corners with 3 Nb and 1 Mo.", "The relaxed crystal is itself among the listed phases, one built by analogy with a form of CrNb₃P₆O₂₄.", "The magnetic order is undecided, since the lowest states are too close to rank with confidence. The spins lie 8.7 Å or more apart and hardly couple, so they would be paramagnetic at all but the lowest temperatures.", "Occupations of the d shells' natural orbitals, out of 1 for each spin, with U = 2.7 eV on Mo: Mo, majority 0.97 × 3, 0.25 × 2 and minority 0.23 × 2, 0.09 × 2, 0.08.", "The band gap is direct, at a point near k = (0, 0, 1.4). Both edges of the gap belong to the majority spin. Here k is in the reciprocal axes of the conventional cell."]}, "run_times": {"relaxation_and_ground_state": ["The learned potential PET-MAD, first guess at the structure, which DFT may not use (34 atoms): 13 s on 4 vCPUs (AMD EPYC).", "r²SCAN+U single point, 8 runs (spin-polarised): from 10 s (34 atoms, 25 k-points, light settings) to 61 s (68 atoms, 49 k-points) on 16 vCPUs (AMD EPYC), summing to 4.1 min.", "r²SCAN+U relaxation (34 atoms, 50 k-points, spin-polarised, 8 steps): 45 s on 16 vCPUs (AMD EPYC).", "r²SCAN+U single point (34 atoms, 25 k-points, light settings): 29 s on 4 vCPUs (AMD EPYC).", "r²SCAN+U single point with band energies, 3 runs (34 atoms, 98 k-points, spin-polarised): from 38 s (bands at 7 k-points) to 68 s (bands at 34 k-points) on 16 vCPUs (AMD EPYC), summing to 2.8 min.", "Together these used 2.1 vCPU-hours."]}}